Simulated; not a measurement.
{"formula": "EuPt2", "space_group": "Fd-3m", "property": "Bader charges", "method": {"name": "r²SCAN, with Bader's analysis of the density", "program": "our DFT code", "known_error": "In our tests on over 100 crystals, our DFT code's and VASP's mean charges of an element differed by 0.01 e in the median, and by about 0.3 e at most, in perchlorates, where our DFT code's match a calculation with all the electrons."}, "notes": ["A Bader charge is not an oxidation state: in a salt it's usually smaller, and in an alloy it also counts how the atoms share the space.", "Our own script averages the atoms' charges, and gives any maximum of the density on a bond between two like atoms of a non-metal or metalloid to those atoms.", "Electrons between the atoms, as in an electride, count as an atom's unless the density has a maximum there.", "The values leave out spin–orbit coupling.", "The remaining notes are on the crystal's structure and ground state.", "r²SCAN puts Eu's filled 4f levels too high, which narrows the gap of a compound of divalent Eu or closes it, and its volume can be 5% too small.", "r²SCAN can choose the wrong magnetic order in a metal."], "caution": "The crystal's structure or ground state is in some doubt; see the notes after the results.", "structure": {"origin_choice": 2, "cell": {"a": 7.744}, "sites": [["Eu", "8a", 0.125, 0.125, 0.125], ["Pt", "16d", 0.5, 0.5, 0.5]], "relaxed_in": "r²SCAN", "starting_structure": "a measured one from the Crystallography Open Database"}, "values": {"mean_charges_e": {"Eu": 1.35, "Pt": -0.68}, "mean_basin_volumes_Å3": {"Eu": 17.6, "Pt": 20.2}}, "ground_state": {"method": "r²SCAN", "program": "our DFT code", "energy_above_hull_meV_per_atom": 0, "magnetic_order": "ferromagnetic"}, "notes_on_the_results": {"notes": ["The remaining notes are on the crystal's structure and ground state.", "Spin–orbit coupling takes the ground state's density of states at the Fermi level from 1.00 to 1.24 per eV per atom. So large a change may come from a sharp peak, and is then unreliable."]}, "run_times": {"this_property": ["Our DFT code, r²SCAN single point with Bader charges (6 atoms, 9×9×9 k-mesh, spin-polarised): 35 s on 4 vCPUs (AMD EPYC)."]}}